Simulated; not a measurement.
{"formula": "Hf2Pd2AlSb", "space_group": "I-42d", "property": "core-level shift in X-ray photoemission", "of": {"line": "Hf 4f", "reference": "hafnium, in space group 194"}, "method": {"name": "r²SCAN without spin–orbit coupling, with a core electron taken out of one atom in a supercell of 48 atoms, and the valence electrons relaxed (ΔSCF). Our own script subtracts the reference crystal's result", "program": "VASP 6.6.1, with our DFT code and pydefect 0.10.1 for a charged supercell's images", "known_error": "In our tests on 31 lines of mostly covalent crystals with a gap and no oxygen or halogen, it missed the measured shifts by 0.3 eV on average, usually too high, and by about 0.9 in diamond, AlN and ZnS, while in ionic oxides most shifts were about 1 eV too high."}, "notes": ["The hole leaves the supercell charged. The screening part includes a correction of +0.11 eV for its periodic images, with the electrons' permittivity of 17.9 to 18.2 that our DFT code gives in r²SCAN.", "Counted from the valence band's top, as the known error's measurements of such crystals are too, a shift tells as much of that top as of the atom's charge. Counted from the Fermi level, as most spectra are, the line would lie higher by up to that top's real distance from the conduction band. The top is r²SCAN's, whose error differs between kinds of state, so a small shift between two crystals with unlike tops may be the functional's.", "If the valence band's top is mainly of the p states of Sb, spin–orbit coupling would raise it, and the shift with it, by tenths of an eV.", "A positive shift is a higher binding energy than the reference's. The initial-state part is from the level's depth in the ground state, and the screening part is positive where the hole is screened less well than in the reference. Satellites, vibrations and surfaces are left out.", "The level's depth is from the crystal's own cell, and the screening part from two runs of the supercell with the same settings, with the hole and without. There the hole's atom is a species of its own, and the others may have softer PAW files.", "The reference was calculated at its measured structure.", "The remaining notes are on the crystal's structure and ground state.", "In an intermetallic compound, boride, carbide or silicide of a transition metal, the gap in r²SCAN can be too wide as well as too narrow."], "values": {"binding_energy_from_the_valence_band_top_eV": 14.94, "binding_energy_shift_eV": 0.74, "initial_state_part_eV": 0.55, "screening_part_eV": 0.19, "counted_from": "the valence band's top", "reference_counted_from": "the Fermi level"}, "structure": {"cell": {"a": 6.245, "c": 12.492}, "sites": [["Hf", "8c", 0, 0, 0.2449], ["Pd", "8d", 0.2425, 0.25, 0.125], ["Al", "4a", 0, 0, 0], ["Sb", "4b", 0, 0, 0.5]], "relaxed_in": "r²SCAN", "starting_structure": "a calculated one from the Open Quantum Materials Database"}, "ground_state": {"method": "r²SCAN", "program": "our DFT code", "energy_above_hull_meV_per_atom": 0, "magnetic_order": "none"}, "run_times": {"this_property": ["Our DFT code, r²SCAN DFPT permittivity and Born charges with their ground state (12 atoms, 147 k-points, further k-points of its own for the field's response): 78 s on 16 vCPUs (AMD EPYC).", "pydefect, image-charge correction: 1 s on 4 vCPUs (Intel Xeon).", "Its runs, timed or not, include those on its reference."]}}